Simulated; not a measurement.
{"formula": "In2GeTe6", "space_group": "C2/c", "property": "Bader charges", "method": {"name": "r²SCAN+rVV10, with Bader's analysis of the density", "program": "our DFT code", "known_error": "In our tests on over 100 crystals, our DFT code's and VASP's mean charges of an element differed by 0.01 e in the median, and by about 0.3 e at most, in perchlorates, where our DFT code's match a calculation with all the electrons."}, "notes": ["Sites are numbered by element in the order of the structure's list, and are given only where an element's atoms differ by 0.05 e or more.", "A Bader charge is not an oxidation state: in a salt it's usually smaller, and in an alloy it also counts how the atoms share the space.", "Our own script averages the atoms' charges, and gives any maximum of the density on a bond between two like atoms of a non-metal or metalloid to those atoms.", "The values leave out spin–orbit coupling.", "The remaining notes are on the crystal's structure and ground state.", "Without spin–orbit coupling, a narrow gap in r²SCAN+rVV10 of a compound of Sb, Te, Hg or Tl can be too wide as well as too narrow."], "structure": {"cell": {"a": 14.448, "b": 13.701, "c": 7.856, "beta": 119.39}, "sites": [["In", "8f", 0.2032, 0.1089, 0.453], ["Ge", "4e", 0, 0.3569, 0.25], ["Te", "8f", 0.082, 0.058, 0.6351], ["Te", "8f", 0.12, 0.4497, 0.5709], ["Te", "8f", 0.1386, 0.2649, 0.1845]], "relaxed_in": "r²SCAN+rVV10", "starting_structure": "a calculated one from the Alexandria database"}, "values": {"mean_charges_e": {"In": 0.8, "Ge": 0.45, "Te": -0.34}, "charges_of_unlike_sites_e": {"Te1": -0.26, "Te2": -0.36, "Te3": -0.4}, "mean_basin_volumes_Å3": {"In": 22.7, "Ge": 19.3, "Te": 43.8}}, "ground_state": {"method": "r²SCAN+rVV10", "program": "our DFT code", "energy_above_hull_meV_per_atom": 119, "magnetic_order": "none"}, "notes_on_the_results": {"notes": ["The basins leave out 3% of the cell, where the density is under 0.001 electrons per bohr³."]}, "run_times": {"this_property": ["Our DFT code, r²SCAN+rVV10 single point with Bader charges (18 atoms, 75 k-points): 34 s on 16 vCPUs (AMD EPYC)."]}}